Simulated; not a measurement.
{"formula": "Cs2Hg3I8", "space_group": "Cm", "property": "an insulator's quasiparticle gap, as photoemission measures it", "method": {"name": "G₀W₀, starting from the crystal as relaxed in r²SCAN+rVV10", "program": "dft", "settings": {"start": "PBE"}, "as_run": ["G₀W₀ from PBE, by the DFT code, on the structure that r²SCAN+rVV10 relaxed in the DFT code, with the screening's full dependence on frequency and without spin–orbit coupling or phonons."], "by_quantity": ["band gap, least direct gap: G₀W₀ from PBE"], "in_general": "One step of many-body perturbation theory corrects a starting functional's band edges for screened exchange and correlation. Excitons, phonons and spin–orbit coupling, which usually lower absorption edges, are left out. Started from r²SCAN it averaged 0.1 eV above 24 simple solids' measured gaps, and started from HSE06 0.3, scattering by 0.2. From r²SCAN, shallow filled d levels left gaps too narrow, by 1.4 eV in CuCl and 0.5 in ZnO, probably partly because our basis is incomplete. The DFT code calculates the quasiparticle levels. Our own scripts extrapolate them in plane waves and k-points, interpolate the corrections onto the crystal's denser bands, and for heavy atoms may estimate spin–orbit coupling from its effect in r²SCAN.", "caveats": ["One step of GW depends on its start. From PBE it usually leaves gaps too narrow, most with shallow filled d levels, or where it more than doubles PBE's gap."]}, "notes": ["G₀W₀ from PBE, by the DFT code, on the structure that r²SCAN+rVV10 relaxed in the DFT code, with the screening's full dependence on frequency and without spin–orbit coupling or phonons."], "values": {"band_gap_by_G₀W₀_from_PBE_in_eV": 3.02, "least_direct_gap_by_G₀W₀_from_PBE_in_eV": 3.02, "excess_of_the_least_direct_gap_over_the_band_gap_by_G₀W₀_from_PBE_in_eV": 0}, "structure": {"cell": {"a": 7.37, "b": 21.858, "c": 7.665, "beta": 110.16}, "sites": [["Cs", "4b", 0, 0.1309, 0], ["Hg", "2a", 0.2257, 0, 0.5516], ["Hg", "4b", 0.3784, 0.1942, 0.6405], ["I", "2a", 0.3204, 0, 0.9272], ["I", "2a", 0.8759, 0, 0.2753], ["I", "4b", 0.0101, 0.3067, 1.0202], ["I", "4b", 0.4606, 0.3086, 0.4961], ["I", "4b", 0.4777, 0.0943, 0.4646]], "relaxed_in": "r²SCAN+rVV10", "starting_structure": "a calculated one from the Materials Project"}, "notes_on_the_results": {"notes": ["Band gap by G₀W₀: 3.02 eV, direct, at Γ.", "In PBE, G₀W₀'s two edge states lie 1.71 eV apart. With bare exact exchange in place of PBE's exchange and correlation they would lie 7.9 eV apart, so screening takes back 4.8 eV. The quasiparticles' weights Z are 0.75 at the top and 0.78 at the bottom.", "Convergence: 12 k-points, with the screening and the empty bands cut off at 100 eV, give an unconverged 3.03 eV. Extrapolating the mesh, from 6 and 12 points, changes that by +0.01 eV. Extrapolating the basis, by runs with harder PAW files and cutoffs of up to 260 eV on a coarser mesh, and by a remainder that is fitted to higher cutoffs in small cells, changes it by −0.03 eV. The numerical error is about ±0.06 eV, mostly from the basis.", "Spin–orbit coupling narrows r²SCAN's gap by 0.27 eV."], "on_the_method": {"caveats": ["The numerical error is about ±0.06 eV, mostly from the basis."], "uncertainty_of_the_calculation": {"band gap": "0.06 eV"}}}, "run_times": {"this_calculation": ["G₀W₀@PBE quasiparticle energies with their ground state, 2 runs (13 atoms): 3.6 min (1 k-point, 2,896 bands, 165 eV screening cutoff) and 6.2 min (6 k-points, 1,423 bands, 100 eV screening cutoff) on 16 vCPUs.", "G₀W₀@PBE quasiparticle energies with their ground state, 2 runs (13 atoms): 6.8 min (1 k-point, 5,625 bands, 260 eV screening cutoff) and 19 min (12 k-points, 1,423 bands, 100 eV screening cutoff) on 60 vCPUs.", "G₀W₀@PBE quasiparticle energies with their ground state, 2 runs (13 atoms, 1 k-point): 80 s (1,423 bands, 100 eV screening cutoff) and 3.2 min (1,523 bands, 105 eV screening cutoff) on 4 vCPUs (AMD EPYC).", "r²SCAN+rVV10 single point with band energies (13 atoms, 20 k-points, bands at 4 k-points): 18 s on 4 vCPUs (AMD EPYC).", "r²SCAN single point (13 atoms, 20 k-points): 12 s on 4 vCPUs (AMD EPYC).", "r²SCAN single point (13 atoms, 75 k-points): 31 s on 16 vCPUs (Intel Xeon).", "r²SCAN single point with band energies (13 atoms, 20 k-points, bands at 53 k-points): 18 s on 16 vCPUs (AMD EPYC).", "r²SCAN single point with band energies, 2 runs (13 atoms, 20 k-points): 16 s (bands at 1 k-point) and 22 s (bands at 5 k-points) on 4 vCPUs (AMD EPYC).", "r²SCAN+SOC single point with band energies (13 atoms, 20 k-points, with a search for the band edges over many further k-points): 43 s on 16 vCPUs (AMD EPYC).", "Together these used 29 vCPU-hours."]}}